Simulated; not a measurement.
{"formula": "ScCu5Au6", "space_group": "Cmmm", "property": "Bader charges", "method": {"name": "r²SCAN, with Bader's analysis of the density", "program": "our DFT code", "known_error": "In our tests on over 100 crystals, our DFT code's and VASP's mean charges of an element differed by 0.01 e in the median, and by about 0.3 e at most, in perchlorates, where our DFT code's match a calculation with all the electrons."}, "notes": ["Sites are numbered by element in the order of the structure's list, and are given only where an element's atoms differ by 0.05 e or more.", "A Bader charge is not an oxidation state: in a salt it's usually smaller, and in an alloy it also counts how the atoms share the space.", "Our own script averages the atoms' charges, and gives any maximum of the density on a bond between two like atoms of a non-metal or metalloid to those atoms.", "Electrons between the atoms, as in an electride, count as an atom's unless the density has a maximum there.", "The values leave out spin–orbit coupling."], "structure": {"cell": {"a": 4.113, "b": 12.341, "c": 7.217}, "sites": [["Sc", "2a", 0, 0, 0], ["Cu", "2d", 0, 0, 0.5], ["Cu", "4i", 0, 0.3288, 0], ["Cu", "4j", 0, 0.3381, 0.5], ["Au", "4l", 0, 0.5, 0.2565], ["Au", "8n", 0, 0.1693, 0.2599]], "relaxed_in": "r²SCAN", "starting_structure": "a calculated one from the Alexandria database"}, "values": {"mean_charges_e": {"Sc": 1.71, "Cu": 0.3, "Au": -0.53}, "charges_of_unlike_sites_e": {"Cu1": 0.33, "Cu2": 0.24, "Cu3": 0.35, "Au1": -0.62, "Au2": -0.49}, "mean_basin_volumes_Å3": {"Sc": 9.7, "Cu": 11.6, "Au": 19.3}}, "ground_state": {"method": "r²SCAN", "program": "our DFT code", "energy_above_hull_meV_per_atom": 74, "magnetic_order": "none"}, "run_times": {"this_property": ["Our DFT code, r²SCAN single point with Bader charges (12 atoms, 480 k-points): 2.0 min on 4 vCPUs (Intel Xeon)."]}}